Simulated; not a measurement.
{"formula": "Ti2Nb3B6", "space_group": "Cmmm", "property": "relaxed structure and formation energy", "method": {"name": "r²SCAN", "program": "dft", "known_error": "On alloys and other crystals with few anions or none in our tests, it missed measured formation enthalpies by 0.05 eV per atom and volumes by 1.5% on average. Its competing phases and elements may have used any of our builds. Put on one zero, their energies agreed within 0.13 meV per atom in nine of ten, but about one magnetic run in fifty ended in another state."}, "notes": ["A learned potential took the relaxation's first steps, and DFT finished it. No distortion of lower symmetry was looked for, except any that an order of spins or orbitals brings, so the crystal may be unstable against one.", "The hull is built from a list of measured and predicted phases of these elements, in the same method. Most of those were relaxed by a learned potential and then loosely by DFT, which in a few left the potential's cell as it was.", "In our tests the cohesive energies of 22 transition metals missed by 0.4 eV per atom on average, and a compound carries its elements' errors in proportion.", "The states at the Fermi level are averaged over about 0.1 eV.", "A label such as Nb1 counts that element's sites, in the structure's order.", "The formation energy is relative to ω-Ti (lower in r²SCAN than its usual form), bcc Nb and α-rhombohedral B.", "Our list of phases has no other structure of this formula, so none was compared."], "values": {"formation_energy_eV_per_atom": -0.92, "energy_above_hull_meV_per_atom": 19, "cohesive_energy_eV_per_atom": 6.9, "band_gap_eV": 0.0, "states_at_fermi_level_per_eV_per_atom": 0.2, "unenhanced_sommerfeld_coefficient_mJ_per_K2_per_mol_of_atoms": 0.46, "density_g_per_cm3": 6.34, "volume_Å3_per_atom": 10.46, "magnetic_order": "none", "dimensions_of_bonding": 3, "is_polar": false, "nearest_neighbours_Å": {"B–B": 1.81, "Ti–B": 2.33, "Nb–B": 2.39}, "neighbours": {"Ti": "7 B (2 at 2.33, 4 at 2.37 and 1 at 2.58 Å), 6 Nb (4 at 2.89 and 2 at 3.00 Å) and 4 Ti (2 at 3.10 and 2 at 3.28 Å)", "Nb1": "12 B (8 at 2.44 and 4 at 2.47 Å), 4 Ti at 3.00 Å and 4 Nb (2 at 3.10 and 2 at 3.28 Å)", "Nb2": "7 B (4 at 2.39, 2 at 2.43 and 1 at 2.52 Å), 4 Ti at 2.89 Å and 6 Nb (2 at 3.00, 2 at 3.10 and 2 at 3.28 Å)", "B1": "2 B at 1.84 Å (114° apart), 6 Nb (4 at 2.39 and 2 at 2.43 Å) and 1 Ti at 2.58 Å", "B2": "2 B at 1.81 Å (118° apart), 4 Ti at 2.37 Å and 3 Nb (2 at 2.47 and 1 at 2.52 Å)", "B3": "3 B (2 at 1.81 and 1 at 1.82 Å), 2 Ti at 2.33 Å and 4 Nb at 2.44 Å"}, "lowest_mixture_of_other_formulas": [{"formula": "TiNb3B4", "space_group": "Pmm2", "share_of_atoms": 0.727, "formation_energy_eV_per_atom": -0.872, "structure_is_by_analogy": true}, {"formula": "TiB2", "space_group": "P6/mmm", "share_of_atoms": 0.273, "formation_energy_eV_per_atom": -1.115, "structure_is_from": "the Materials Project"}], "energy_above_that_mixture_meV_per_atom": 19}, "structure": {"cell": {"a": 3.1, "b": 22.607, "c": 3.285}, "sites": [["Ti", "4i", 0, 0.3864, 0], ["Nb", "2a", 0, 0, 0], ["Nb", "4j", 0, 0.1932, 0.5], ["B", "4i", 0, 0.2721, 0], ["B", "4j", 0, 0.0819, 0.5], ["B", "4j", 0, 0.4597, 0.5]], "relaxed_in": "r²SCAN", "before_relaxation": {"source": "a calculated one from the Open Quantum Materials Database", "space_group": "Cmmm", "cell": {"a": 3.109, "b": 22.643, "c": 3.293}, "sites": [["Ti", "4i", 0, 0.3863, 0], ["Nb", "2a", 0, 0, 0], ["Nb", "4j", 0, 0.1929, 0.5], ["B", "4i", 0, 0.2721, 0], ["B", "4j", 0, 0.082, 0.5], ["B", "4j", 0, 0.4594, 0.5]]}}, "notes_on_the_results": {"notes": ["The relaxed crystal is itself among the listed phases, one from OQMD.", "No lower state came from starting with parallel spins."]}, "run_times": {"relaxation_and_ground_state": ["The learned potential PET-MAD, first guess at the structure, which DFT may not use (11 atoms): 11 s on 4 vCPUs (Intel Xeon).", "r²SCAN single point, 3 runs (11 atoms): from 7 s (100 k-points, spin-polarised) to 8 s (432 k-points, spin-polarised, light settings) on 4 vCPUs (AMD EPYC), summing to 22 s.", "r²SCAN single point, 2 runs (11 atoms): 6 s (432 k-points, spin-polarised, light settings) and 10 s (960 k-points) on 16 vCPUs (AMD EPYC).", "r²SCAN relaxation (11 atoms, 495 k-points, 6 steps): 25 s on 4 vCPUs (Intel Xeon 6975P-C).", "r²SCAN single point with band energies (11 atoms, 560 k-points, bands at 429 k-points): 26 s on 4 vCPUs (Intel Xeon 6975P-C).", "Together these used 9.9 vCPU-minutes."]}}